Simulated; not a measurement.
{"formula": "HfTiPd14", "space_group": "P4/mmm", "property": "Bader charges", "method": {"name": "r²SCAN, with Bader's analysis of the density", "program": "our DFT code", "known_error": "In our tests on over 100 crystals, our DFT code's and VASP's mean charges of an element differed by 0.01 e in the median, and by about 0.3 e at most, in perchlorates, where our DFT code's match a calculation with all the electrons."}, "notes": ["Sites are numbered by element in the order of the structure's list, and are given only where an element's atoms differ by 0.05 e or more.", "A Bader charge is not an oxidation state: in a salt it's usually smaller, and in an alloy it also counts how the atoms share the space.", "Our own script averages the atoms' charges, and gives any maximum of the density on a bond between two like atoms of a non-metal or metalloid to those atoms.", "Electrons between the atoms, as in an electride, count as an atom's unless the density has a maximum there.", "The values leave out spin–orbit coupling."], "structure": {"cell": {"a": 5.563, "c": 7.835}, "sites": [["Hf", "1a", 0, 0, 0], ["Ti", "1c", 0.5, 0.5, 0], ["Pd", "1b", 0, 0, 0.5], ["Pd", "1d", 0.5, 0.5, 0.5], ["Pd", "2e", 0, 0.5, 0.5], ["Pd", "2f", 0, 0.5, 0], ["Pd", "8r", 0.2523, 0.2523, 0.2449]], "relaxed_in": "r²SCAN", "starting_structure": "a calculated one from the Alexandria database"}, "values": {"mean_charges_e": {"Hf": 1.87, "Ti": 1.62, "Pd": -0.25}, "charges_of_unlike_sites_e": {"Pd1": -0.05, "Pd2": -0.05, "Pd3": -0.07, "Pd4": -0.45, "Pd5": -0.29}, "mean_basin_volumes_Å3": {"Hf": 11.9, "Ti": 9.5, "Pd": 15.8}}, "ground_state": {"method": "r²SCAN", "program": "our DFT code", "energy_above_hull_meV_per_atom": 33, "magnetic_order": "none"}, "run_times": {"this_property": ["Our DFT code, r²SCAN single point with Bader charges (16 atoms, 864 k-points): 43 s on 16 vCPUs (Intel Xeon)."]}}